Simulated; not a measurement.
{"step": "ScCp3* → Sc(cyclo[CCHCHCHCH])Cp2* + H*", "covered_by": "Sc*, 21 in the cell, or 10.3 a nm²", "abbreviations": {"Cp": "cyclopentadienyl, C5H5"}, "face": "Al₃Sc(111)", "about": "Part of a network of reactions for the thermal atomic layer deposition of Al3Sc on itself. The slab was cut from the crystal at rev-vdW-DF2's lattice (a = 4.094 Å), and is 7.3 Å thick, with its lowest 50% of atoms held and Al and Sc outermost. In rev-vdW-DF2 it had the lowest surface energy of 9 endings of 5 low-index faces that aren't polar, each in its smallest cell, at chemical potentials midway between those of the film's equilibria with its two neighbouring solids. In rev-vdW-DF2's tests of this slab with Cl, CO and an adatom, a finer k-mesh than the energies' moved an energy of adsorption by up to 0.03 eV (2.3%), a wider cell (where the site was the same) by 0.04 eV (2.8%), and more held layers by 0.11 eV (7.6%), where the percentages are of those energies' mean size.", "method": "Plane-wave PAW DFT in our DFT code. rev-vdW-DF2 made the structures and vibrations, from starts that learned potentials proposed, and r²SCAN+rVV10, optB88-vdW and RPBE are single points on those structures. optB88-vdW is close kin to rev-vdW-DF2, so their agreement shows little. RPBE has no dispersion, so it binds large fragments too weakly, to the slab and to each other. A star marks what is adsorbed. Energies are electronic, with no zero-point energy unless they say so. PET-MAD ran with D3 dispersion. The slab is Al84Sc28, with its lowest 56 atoms held, in a cell of 2.03 nm² by 30 Å, with a dipole correction. Its k-mesh is 2×2 shifted for structures and 2×2 shifted for energies, which are extrapolated from a Gaussian smearing of 0.2 eV. Each energy had a search for lower electronic states. rev-vdW-DF2's also tested for a magnet, and the other methods have spin only where it found one. But r²SCAN+rVV10, which favours magnets, was tried with spin on this layer in any case. In a bond or a structure the slab's atoms are marked (s) and the layer's (l), and z is from the slab's highest atom under the layer alone. Atoms count as bonded within 1.22 times the sum of their covalent radii plus 0.1 Å, and hollows of different stacking aren't told apart. Wavenumbers are with the slab held still, so by the reduced mass the stretch of a bond to one of its atoms is too low, by up to about half where that atom is much the lighter. The layer is held still too, so the stretch of a heavy atom's bond to one of its light atoms can be several times too low. The layer serves as the surface. Its atoms stay near their places in the lowest arrangement found in which all touch the slab, and none of the slab's moves by over about 1.8 Å. Each energy is taken against that layer alone. Whatever the equation names is added to the whole layer. Whether such a layer would form, or last at a process's temperature, isn't tested here. Each reactant and product is at its lowest found, in a cell of its own with the whole layer. But ScCp3* was sought by landing the free molecule, so a lower form may lie behind a barrier. A path may pass through such a form, and the values still count from the given one.", "the_layer_alone_in_rev-vdW-DF2": {"copies_by_their_bonds": {"Sc to 3 Al": 14, "Sc to 1 Sc": 7}, "contacts_of_bonding_length_between_copies": {"Sc–Sc": 63}}, "search": "The learned potential PET-MAD began 18 scans and 40 guesses with the bonds half made, and refined the lowest. DFT tried 2 of its lowest paths, and a lower one may exist. Moves between sites are taken to be faster than the step.", "known_errors": ["Against 15 barriers of small molecules on Ru, Rh, Ir and NiAl, derived from measurements (three are those of functionals that match molecular beams, one of them RPBE), the mean absolute error was 0.41 eV (46% of the mean size) in rev-vdW-DF2, 0.50 (55%) in r²SCAN+rVV10, 0.35 (39%) in optB88-vdW and 0.16 (18%) in RPBE. On average rev-vdW-DF2 put the 7 from the gas 0.56 eV (77%) too low, the 5 splittings on the surface 0.29 eV (31%) too low and the 3 recombinations 0.28 eV (22%) too high. In rev-vdW-DF2, 29 differences between them of over 0.2 eV (0.87 on average) were 58% off, and 86% had the right sign. So rev-vdW-DF2 missed our pass mark (0.2 eV and 25%, with differences under 50% off and 85% right in sign). RPBE met it. Trends between faces are barely tested. No measured case had a halogen, a precursor or a large ligand, or was on Mo or a silicide.", "In all 26 whole reactions that were checked against tabulated enthalpies (of metal halides, carbonyls and RuO₄), all four methods put the way from the gaseous precursor to the film too far uphill, by a mean 1.6 to 1.9 eV a molecule (47% to 57% of the mean size). Their spread doesn't show this error, and how it's shared among the steps is unknown.", "That check is of clean faces. Among spectators only two values were checked, water's binding among O on Ru and CO's barrier to burning among O on Rh (with 0.44 of a layer, against the measured 0.5), and the mean absolute error was 0.18 eV (20% of the mean size) in rev-vdW-DF2, 0.33 (37%) in r²SCAN+rVV10, 0.18 (21%) in optB88-vdW and 0.27 (30%) in RPBE. These are too few for a pass.", "A lower arrangement may exist. A fragment that is no step's reactant has seldom had such a start.", "Of 161 random states and tops on covered faces, a search twice as long from another seed found one lower by over 0.1 eV for 29 (18%), by 1.12 eV at most, and only a higher one for 25. It found one for 1 of the 2 that had none.", "In 14 random cases with no spin in the narrower cells, VASP's r²SCAN+rVV10 gave the saddles' heights over their two ends within 0.008 eV of this program's on average (1.0% of their mean size), and 0.04 eV at worst."], "outcome": "On the lowest proposed path DFT found no saddle, and its start relaxed straight to the products. The top is no stationary point: DFT relaxed it with its reacting coordinates held where PET-MAD's path was highest, and with springs on any other bond within the adsorbate that was about to part.", "top_above_the_reactants_eV": {"covered": {"rev-vdW-DF2": 0.38, "optB88-vdW": 0.41, "RPBE": 0.05, "range": "0.36 eV, 129% of their mean size (0.03 eV without RPBE)"}, "clean": {"r²SCAN+rVV10": 1.09, "optB88-vdW": 1.02, "RPBE": 1.16}}, "top_above_the_free_molecule_eV": {"covered": {"rev-vdW-DF2": -3.67, "optB88-vdW": -3.63, "RPBE": -0.74, "range": "2.93 eV, 109% of their mean size (0.04 eV without RPBE)", "signs": "agree"}, "clean": {"r²SCAN+rVV10": -0.38, "optB88-vdW": -0.49, "RPBE": 0.93}}, "rates": {"about": "By transition-state theory, at kT/h over the highest in free energy of the top and the two sides, with no tunnelling, diffusion or count of equivalent paths. Where two fragments meet, a constant is per site, and is to be multiplied by both coverages. The adsorbate's atoms vibrate harmonically on a rigid slab, with imaginary modes and those under 50 cm⁻¹ raised to that, which understates the entropy of what is loosely bound. They leave out the layer's own vibrations and the entropy of its arrangements. The products apart have no energy here, so no rise to them is counted.", "°C": [200, 300, 400], "forward": {"rev-vdW-DF2_zero_point_change_to_the_top_eV": -0.05, "rev-vdW-DF2_prefactor_over_the_top_at_300_°C_per_s": "7.2e+13", "log10_rate_constant_per_s": {"rev-vdW-DF2": [10.2, 10.9, 11.4], "optB88-vdW": [9.9, 10.7, 11.2], "RPBE": [13.0, 13.1, 13.1], "range": [3.1, 2.4, 1.9], "range_without_RPBE": [0.3, 0.2, 0.2]}}, "from_the_gas": {"about": "Of an ideal gas that is trapped at every collision, and then either leaves or takes this step, on 15 sites a nm².", "collisions_per_site_and_s_at_10_Pa": [5200.0, 4700.0, 4400.0], "log10_chance_per_collision": {"rev-vdW-DF2": [0.0, 0.0, 0.0], "optB88-vdW": [0.0, 0.0, 0.0], "RPBE": [0.0, 0.0, 0.0], "range": [0.0, 0.0, 0.0], "range_without_RPBE": [0.0, 0.0, 0.0]}}}, "in_rev-vdW-DF2": {"apart": {"ScCp3*": "Sc to 2 Sc; C to 2 Sc; C to 3 Sc (×9); H to 3 Sc (×2)"}, "along_the_path": {"top": {"eV_against_the_top_on_the_structures_mesh": 0.0, "parting_C26–H27_Å": 1.27, "bonded": "Sc to 1 Sc; C to 3 Sc (×6); C to 2 Sc; H to 1 Sc; C to 1 Sc (×3); H to 2 Sc (×2)"}, "after": {"eV_against_the_top_on_the_structures_mesh": -2.33, "parting_C26–H27_Å": 2.88, "bonded": "Sc to 2 Sc; C to 3 Sc (×5); C to 2 Sc (×3); C to 1 Sc (×2); H to 3 Sc; H to 1 Sc"}}, "at_the_top": {"bonds_to_the_slab_Å": {"Sc1–Sc(l)": [3.43], "C12–Sc(l)": [2.25, 2.69, 2.81], "C14–Sc(l)": [2.27, 2.44], "C16–Sc(l)": [2.35, 2.45, 2.55], "C18–Sc(l)": [2.34, 2.56, 2.75], "C20–Sc(l)": [2.3, 2.47, 2.6], "H21–Sc(l)": [2.28], "C22–Sc(l)": [2.56], "C24–Sc(l)": [2.23, 2.34, 2.43], "H25–Sc(l)": [2.01, 2.06], "C26–Sc(l)": [2.23, 2.37, 2.41], "H27–Sc(l)": [2.06, 2.12], "C28–Sc(l)": [2.51], "C30–Sc(l)": [2.53]}, "own_bonds_Å": {"Sc1–C2": 2.44, "Sc1–C4": 2.46, "C2–C4": 1.42, "Sc1–C6": 2.47, "C4–C6": 1.42, "Sc1–C8": 2.46, "C6–C8": 1.42, "Sc1–C10": 2.45, "C2–C10": 1.42, "C8–C10": 1.42, "C12–C14": 1.55, "C14–C16": 1.52, "Sc1–C18": 2.68, "C16–C18": 1.55, "Sc1–H19": 2.1, "C18–H19": 1.14, "C12–C20": 1.56, "C18–C20": 1.52, "Sc1–C22": 2.39, "Sc1–C24": 2.52, "C22–C24": 1.47, "C24–H25": 1.34, "Sc1–C26": 2.46, "C24–C26": 1.53, "C26–H27": 1.27, "Sc1–C28": 2.34, "C26–C28": 1.48, "Sc1–C30": 2.47, "C22–C30": 1.44, "C28–C30": 1.44}, "bader_charge_e": -4.7, "bader_charges_e": {"Sc1": 1.55, "C2": -0.15, "C4": -0.16, "C6": -0.15, "C8": -0.17, "C10": -0.15, "C12": -0.56, "C14": -0.53, "C16": -0.58, "C18": -0.51, "C20": -0.56, "C22": -0.31, "C24": -0.68, "C26": -0.68, "C28": -0.32, "C30": -0.22}, "work_function_eV": {"the_layer_alone": 3.72, "with_it": 3.4}, "wavenumbers_cm-1": "621i 25 40 54 72 86 112 126 140 181 208 243 247 262 274 282 290 304 318 346 364 370 405 425 464 522 600 602 605 615 626 639 641 687 700 713 758 764 767 779 785 798 818 830 831 832 852 859 865 876 898 922 959 967 999 1004 1007 1011 1021 1035 1049 1050 1066 1069 1081 1116 1133 1146 1226 1246 1258 1263 1296 1319 1331 1338 1353 1354 1419 1425 2423 2528 2814 2831 2950 3086 3090 3115 3121 3127 3131 3136 3147"}}, "notes": ["ScCp3* is bound differently on the clean face (C to 1 Sc (×5)), so the two faces' values are of unlike states.", "Past the top further bonds part, to give ScH(cyclo[CCHCHCHCH])(Cp)* + (Cp)*, so the path doesn't end at the equation's products."], "doubts": ["Some of these results are doubtful; see the notes after them."], "notes_on_the_results": {"doubts": ["ScCp3* has a moment in r²SCAN+rVV10 that differs from rev-vdW-DF2's by over 2 μB, so that energy may include the slab's own magnetism.", "In rev-vdW-DF2 1 of 4 starts of ScCp3* didn't stay as they were. The lowest of those became ScH(cyclo[CCHCHCHCH])(Cp)* + (Cp)*, 1.96 eV below the given state, which may be short-lived.", "On PET-MAD 19 of 112 starts of ScCp3* broke up, so it may split as it lands. Its state is only the lowest that stayed whole.", "The top has no energy in r²SCAN+rVV10, whose run failed.", "The layer alone has a moment in r²SCAN+rVV10 that differs from rev-vdW-DF2's by over 2 μB, so that energy may include the slab's own magnetism."]}, "run_times": ["a search for a fragment's layers with the learned potential PET-MAD (147 atoms): 5,693 s on 16 vCPUs (Intel Xeon).", "anneals by molecular dynamics, and relaxations with a learned potential, and not DFT (133 atoms): 142 s on one shared H100.", "relaxations with a learned potential, and not DFT (133 atoms): 1 s on one shared H100.", "rev-vdW-DF2 relaxation of a slab in our DFT code, 4 runs (133 atoms): 259 to 1,219 s each on 16 vCPUs (AMD EPYC, Intel Xeon).", "rev-vdW-DF2 single point on a slab in our DFT code, with a search for lower electronic states, 4 runs (133 to 164 atoms): 47 to 1,485 s each on 16 vCPUs (AMD EPYC, Intel Xeon).", "a search for a fragment's poses with the learned potential PET-MAD (164 atoms): 2,170 s on 16 vCPUs (Intel Xeon).", "a search for a step's saddles with the learned potential PET-MAD (164 atoms): 2,657 s on 16 vCPUs (Intel Xeon).", "rev-vdW-DF2 search for a saddle and its ends in our DFT code, with the learned potential PET-MAD choosing the steps (164 atoms): 6,193 s on 16 vCPUs (AMD EPYC).", "r²SCAN+rVV10 single point on a slab in our DFT code, with a search for lower electronic states, 3 runs (133 to 164 atoms): 243 to 2,704 s each on 16 vCPUs (AMD EPYC, Intel Xeon).", "optB88-vdW single point on a slab in our DFT code, with a search for lower electronic states, 2 runs (133 to 164 atoms): 69 to 85 s each on 16 vCPUs (AMD EPYC).", "RPBE single point on a slab in our DFT code, with a search for lower electronic states, 2 runs (133 to 164 atoms): 69 to 85 s each on 16 vCPUs (AMD EPYC, Intel Xeon).", "a single point in our DFT code, with no result as it passed its time limit: 10,804 s on 16 vCPUs (Intel Xeon).", "a single point in our DFT code, with no result as it passed its time limit: 10,804 s on 32 vCPUs (Intel Xeon).", "rev-vdW-DF2 force constants of an adsorbate by finite differences in our DFT code, 6 runs (164 atoms): 962 to 6,809 s each on 16 vCPUs (AMD EPYC, Intel Xeon)."]}